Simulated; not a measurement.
{"material": "amorphous Si₆₈Ge₂₀B₁₂ oxide", "family": "silicate glasses and oxynitrides", "design": {"base": "Si", "second": "Ge", "second_percent": 20, "third": "B", "third_percent": 12, "fourth": null, "fourth_percent": 0, "nitrogen": 0}, "nominal_atomic_percent": {"B": 4.08, "Ge": 6.8, "O": 65.99, "Si": 23.13}, "method": "One cell of this glass, which learned potentials quenched from the melt and DFT then relaxed. One cell's values scatter about the glass's. Springs kept the hot anions from pairing. So fast a quench leaves more disorder than a real glass has, and the composition may really crystallise or unmix. VASP then calculated the cells in r²SCAN+rVV10 at one k-point, without spin. A cell counts as relaxed if no force is over 0.15 eV/Å. A learned potential proposes how the ions follow a strain or a field, and directions in which it slides are pinned. That can leave one cell's modulus a fifth too high. The moduli are Voigt's averages, an upper bound. Neighbours are counted within 1.32 times the cation's usual distance to its three nearest anions, and their means are over the cations. The mean bond length averages each kind of bond's median. The formation energy is from the elements' crystals and molecules, whose runs had their own cutoff and k-meshes, with no correction. The electrons' responses are plain r²SCAN's. The spectrum is of independent electrons on a finer mesh, with the empty bands raised by HSE06's shift. Tauc's line is fitted where α is 30,000 to 100,000 per cm, and no gap is given where it ends well below the cells' lowest transitions. The index is at 633 nm, from ε∞ in a finite field, with that spectrum's dispersion.", "check_against_measurements": {"summary": "Against measurements on dense films and bulk glasses of oxides and oxynitrides, this method's mean error, and its root-mean-square error in a change, were: density 1% low and 5% (45 cases); Young's modulus 18% low and 21% (29 cases); index 1% high and 3% (34 cases); dielectric constant κ 3% low and 37% (76 cases); Tauc gap 13% low and 23% (31 cases, and 1 with no value). Over amorphous materials of all sorts, they were 1% high and 2% for 50 bond lengths, and 1% high and 13% for 53 coordination numbers. No formation energy or thermal conductivity was compared.", "properties": {"density": {"bar": "met", "least_change_taken_as_resolved": "12%"}, "Young's modulus": {"bar": "missed, with an error in a change of 21% (23% among films), against a bar of 11% and 64% for predicting no change", "least_change_taken_as_resolved": "26%"}, "refractive index": {"bar": "missed, with an error in a change of 4.1% among films, against a bar of 3.5% and 19% for predicting no change", "least_change_taken_as_resolved": "7%"}, "dielectric constant κ": {"bar": "missed, with an error in a change of 37% (45% among films), against a bar of 15% and 90% for predicting no change", "least_change_taken_as_resolved": "45%"}, "Tauc gap": {"bar": "missed, with an error in a change of 23%, against a bar of 9% and 39% for predicting no change", "least_change_taken_as_resolved": "26%"}, "mean bond length": {"bar": "missed, with an error in a change of 2.7% among films, against a bar of 2% and 22% for predicting no change", "least_change_taken_as_resolved": "4%"}, "mean coordination number": {"bar": "missed, with an error in a change of 13% (15% among films), against a bar of 10% and 69% for predicting no change", "least_change_taken_as_resolved": "17%"}}}, "atoms_in_the_cell": {"B": 4, "Ge": 7, "O": 66, "Si": 23}, "density_g_per_cm3": 2.522, "youngs_modulus_gpa": 49.042, "mean_coordination": 3.853, "mean_bond_length_angstrom": 1.621, "formation_energy_ev_per_atom": -2.654, "bulk_modulus_gpa": 32.587, "shear_modulus_gpa": 19.63, "failures": [], "structure_from_the_learned_potential": {"cubic_cell_side_angstrom": 11.469, "positions_angstrom": {"B": [[2.255, 0.241, 4.004], [7.108, 8.597, 6.319], [9.617, 9.027, 2.049], [7.971, 6.152, 0.738]], "Ge": [[9.894, 4.994, 5.038], [2.136, 1.404, 8.588], [10.848, 3.103, 9.094], [0.893, 8.82, 1.717], [6.69, 5.473, 8.544], [0.682, 11.239, 6.233], [1.259, 6.138, 0.261]], "O": [[6.095, 0.632, 3.82], [5.079, 6.115, 8.218], [2.185, 0.832, 0.556], [7.642, 2.719, 3.352], [10.821, 9.632, 1.769], [0.878, 7.169, 8.091], [2.58, 5.212, 7.698], [4.439, 5.459, 5.768], [10.395, 3.328, 10.752], [8.257, 9.339, 9.949], [4.276, 0.171, 1.87], [6.004, 2.648, 5.481], [2.254, 9.903, 1.639], [1.881, 1.235, 3.133], [6.16, 9.062, 0.013], [4.747, 4.817, 0.527], [6.473, 4.457, 9.93], [7.864, 7.477, 6.092], [8.413, 0.003, 8.406], [0.5, 1.764, 9.041], [4.629, 3.566, 7.516], [0.601, 2.741, 1.293], [4.202, 4.982, 3.175], [9.746, 5.665, 6.637], [9.434, 8.336, 3.245], [1.98, 0.641, 7.038], [2.481, 5.711, 1.406], [10.01, 3.282, 5.293], [4.425, 7.46, 4.054], [3.497, 1.654, 9.435], [11.307, 5.267, 0.747], [7.994, 1.749, 10.265], [9.667, 3.509, 1.814], [0.461, 9.779, 7.178], [1.013, 7.731, 3.049], [10.739, 0.787, 6.016], [0.123, 4.544, 8.422], [0.938, 7.843, 0.261], [8.23, 1.261, 5.409], [1.767, 5.708, 10.128], [3.943, 10.458, 11.055], [3.126, 3.099, 1.703], [6.229, 2.691, 0.448], [6.331, 0.139, 0.13], [2.261, 6.126, 4.651], [8.358, 1.26, 1.303], [9.992, 8.085, 7.541], [9.42, 2.548, 8.246], [6.001, 10.517, 9.281], [7.054, 4.433, 7.173], [8.064, 6.54, 8.551], [8.6, 9.155, 1.133], [6.912, 7.533, 3.247], [3.56, 11.41, 4.302], [0.342, 7.724, 5.582], [7.72, 7.038, 11.199], [8.846, 6.487, 1.71], [11.298, 5.557, 4.17], [8.588, 5.735, 4.163], [5.335, 9.699, 3.141], [6.787, 1.961, 7.926], [6.155, 8.945, 5.43], [7.35, 4.966, 0.847], [7.343, 9.334, 7.418], [9.933, 1.426, 3.457], [1.274, 10.964, 4.626]], "Si": [[8.166, 1.581, 8.681], [5.737, 8.381, 3.964], [9.777, 1.679, 5.07], [6.167, 4.242, 0.031], [1.962, 1.984, 1.686], [10.89, 3.708, 0.777], [7.222, 1.455, 0.165], [7.728, 8.661, 11.329], [6.964, 1.799, 4.513], [8.444, 7.013, 3.182], [3.146, 11.036, 0.875], [7.513, 10.173, 8.76], [5.551, 10.426, 10.839], [1.302, 5.674, 8.582], [0.844, 6.811, 4.349], [4.843, 11.224, 3.32], [8.915, 6.925, 7.212], [3.838, 6.0, 4.381], [4.14, 5.11, 7.313], [3.645, 4.626, 1.693], [8.918, 2.231, 2.456], [0.079, 8.193, 7.1], [6.11, 3.107, 7.023]]}}, "structure_relaxed_by_dft": {"cubic_cell_side_angstrom": 11.406, "positions_angstrom": {"B": [[2.234, 0.242, 3.968], [7.042, 8.553, 6.232], [9.525, 8.971, 2.051], [7.965, 6.068, 0.73]], "Ge": [[9.819, 4.958, 5.013], [2.172, 1.43, 8.566], [10.782, 3.102, 9.064], [0.882, 8.802, 1.728], [6.67, 5.444, 8.503], [0.703, 11.193, 6.223], [1.274, 6.129, 0.281]], "O": [[6.076, 0.607, 3.788], [5.058, 6.1, 8.211], [2.137, 0.845, 0.518], [7.598, 2.715, 3.352], [10.731, 9.58, 1.771], [0.857, 7.16, 8.111], [2.556, 5.221, 7.648], [4.445, 5.483, 5.751], [10.302, 3.351, 10.712], [8.202, 9.26, 9.868], [4.24, 0.231, 1.832], [5.935, 2.625, 5.452], [2.233, 9.897, 1.672], [1.858, 1.244, 3.108], [6.09, 8.936, 11.369], [4.756, 4.796, 0.515], [6.477, 4.385, 9.86], [7.825, 7.447, 6.016], [8.383, 11.387, 8.306], [0.533, 1.79, 9.038], [4.59, 3.566, 7.489], [0.608, 2.783, 1.283], [4.228, 4.93, 3.169], [9.717, 5.664, 6.601], [9.337, 8.286, 3.255], [1.997, 0.697, 6.992], [2.494, 5.69, 1.426], [9.964, 3.258, 5.304], [4.335, 7.436, 3.985], [3.547, 1.638, 9.414], [11.235, 5.297, 0.766], [7.968, 1.663, 10.212], [9.621, 3.52, 1.854], [0.516, 9.741, 7.179], [1.028, 7.7, 3.044], [10.676, 0.772, 6.033], [0.107, 4.542, 8.379], [0.974, 7.84, 0.262], [8.17, 1.245, 5.405], [1.781, 5.645, 10.099], [3.906, 10.393, 10.986], [3.139, 3.076, 1.677], [6.182, 2.622, 0.434], [6.333, 0.053, 0.18], [2.234, 6.021, 4.609], [8.338, 1.248, 1.313], [9.928, 8.099, 7.482], [9.367, 2.534, 8.201], [5.967, 10.482, 9.222], [7.022, 4.414, 7.115], [8.019, 6.538, 8.493], [8.513, 9.087, 1.125], [6.825, 7.446, 3.169], [3.54, 11.332, 4.259], [0.371, 7.676, 5.577], [7.7, 6.948, 11.124], [8.827, 6.43, 1.707], [11.194, 5.544, 4.116], [8.486, 5.664, 4.149], [5.293, 9.645, 3.029], [6.739, 1.948, 7.893], [6.096, 8.892, 5.329], [7.36, 4.87, 0.836], [7.236, 9.276, 7.346], [9.889, 1.411, 3.466], [1.249, 10.911, 4.6]], "Si": [[8.126, 1.551, 8.622], [5.664, 8.327, 3.868], [9.723, 1.658, 5.077], [6.156, 4.175, 0.022], [1.947, 1.992, 1.664], [10.818, 3.736, 0.794], [7.194, 1.393, 0.178], [7.673, 8.572, 11.246], [6.913, 1.782, 4.497], [8.368, 6.946, 3.168], [3.112, 11.003, 0.852], [7.466, 10.106, 8.681], [5.513, 10.336, 10.774], [1.291, 5.659, 8.557], [0.838, 6.761, 4.33], [4.815, 11.167, 3.263], [8.87, 6.92, 7.157], [3.816, 5.957, 4.351], [4.116, 5.116, 7.287], [3.66, 4.599, 1.686], [8.881, 2.227, 2.466], [0.094, 8.169, 7.086], [6.065, 3.092, 6.989]]}}, "run_times": ["melt and quench on the learned potential PET-MAD-S 1.6 (with VASP's single points, to correct its pressure), 6 runs (97 to 100 atoms): 5,039 to 9,096 s each on 4 vCPUs (AMD EPYC).", "r²SCAN+rVV10 relaxation in VASP, 6 runs (97 to 100 atoms): 554 to 1,550 s each on 16 vCPUs (AMD EPYC, Intel Xeon).", "r²SCAN response to a field in VASP, 4 runs (97 to 100 atoms): 1,695 to 2,457 s each on 16 vCPUs (AMD EPYC).", "r²SCAN response to a field in VASP (again, by damped steps, as the Born charges had missed their sum rule) (100 atoms): 3,336 s on 16 vCPUs (AMD EPYC).", "r²SCAN+rVV10 force constants in VASP, 4 runs (97 to 100 atoms): 1,231 to 1,546 s each on 16 vCPUs (AMD EPYC).", "r²SCAN+rVV10 elastic constants in VASP, 6 runs (97 to 100 atoms): 1,417 to 2,894 s each on 16 vCPUs (AMD EPYC, Intel Xeon).", "HSE06 levels in VASP, 4 runs (97 to 100 atoms): 197 to 243 s each on 16 vCPUs (AMD EPYC).", "r²SCAN optical spectrum in VASP, 4 runs (97 to 100 atoms): 839 to 1,154 s each on 16 vCPUs (AMD EPYC)."]}